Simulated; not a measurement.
{"formula": "Ni2PtSb", "space_group": "P4/mmm", "property": "Mössbauer parameters", "of": {"nucleus": "121Sb"}, "method": {"name": "r²SCAN", "program": "dft", "known_error": "In our tests its isomer shifts missed 16 measured ones by 0.5 mm/s on average, and its quadrupole couplings missed 83 measured ones of various elements, three of them Sb's, by 10% in the median."}, "notes": ["The parameters are for atoms at rest. Velocities are for the γ ray of 37.13 keV. The coupling is eQVzz, for the ground level's tabulated quadrupole moment Q of −543 mb (Stone, IAEA, INDC(NDS)-0833, 2021).", "The hyperfine field rests on the calculated magnetic order, leaves out its orbital and dipolar parts, and isn't given as a value. At Sb in Pd₂MnSb it was 15% too large (Phys. Rev. C 13, OSTI 7362589).", "The isomer shift is against InSb, from the density at the nucleus by a straight line that is fitted to the measured shifts of 16 sites. In our tests that line put InSb itself at +0.47 mm/s, and not at zero. How well it ranks similar crystals hasn't been tested.", "Spin–orbit coupling is left out, which can move the gradients at and beside Pt and Sb. In our tests it moved some heavy elements' by next to nothing, and Bi's in Bi₂Se₃ by over half.", "The gradients are those of the magnetic state, whose order, uneven filling of the orbitals or slight distortion can give a site a gradient or an asymmetry that the structure's symmetry forbids."], "caution": "The crystal's structure or ground state is in some doubt; see the notes after the results.", "structure": {"cell": {"a": 3.92, "c": 3.64}, "sites": [["Ni", "2e", 0, 0.5, 0.5], ["Pt", "1a", 0, 0, 0], ["Sb", "1c", 0.5, 0.5, 0]], "relaxed_in": "r²SCAN", "starting_structure": "a calculated one from the Alexandria database"}, "values": {"sites": {"Sb": {"isomer_shift_mm_per_s": 2.35, "quadrupole_coupling_mm_per_s": 1.11, "Vzz_1e21_V_per_m2": -2.52, "asymmetry": 0.2, "Vzz_axis": "along c", "contact_hyperfine_field_T": null}}}, "ground_state": {"method": "r²SCAN", "program": "dft", "energy_above_hull_meV_per_atom": 101, "magnetic_order": "antiferromagnetic", "kind_of_order_is_decided_in_this_method": false}, "notes_on_the_results": {"notes": ["At Sb the calculation gives a contact hyperfine field of zero.", "By Löwdin's projections, Sb's valence shell holds 1.63 s and 3.47 p electrons, of which the p orbital along the axis of Vzz holds 1.17 electrons, and the two across it 1.15 each on average. These counts move charge from anions to cations, so they compare only between sites with like neighbours, and to about 0.03 electron. In our tests an imbalance of under 0.2 electron followed the gradient poorly. In a few test crystals an s electron was worth about −19 mm/s of shift, and a p electron +1.", "The remaining notes are on the crystal's structure and ground state.", "The magnetic order is undecided, since the lowest states are too close to rank with confidence. Only some starts reach its moments, and DFT often gives such a metal moments that the real one lacks, so this one's may not be real."]}, "run_times": {"this_property": ["r²SCAN single point with electric field gradients, 2 runs (8 atoms, spin-polarised): 29 s (1,536 k-points) and 59 s (15×15×15 k-mesh) on 16 vCPUs (AMD EPYC).", "r²SCAN single point (8 atoms, 2,025 k-points, spin-polarised): 48 s on 16 vCPUs (AMD EPYC).", "Together these used 36 vCPU-minutes."]}}